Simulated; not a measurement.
{"property": "capture of carriers at a defect's level", "host": "4H-SiC", "formula": "SiC", "space_group": "P6_3mc", "defect": "Co on a site of Si", "symbol": "Co_Si", "level": "(0/-1)", "lies_on": "the hexagonal site of Si", "method": "Every value is calculated by DFT, and not measured, in our plane-wave PAW DFT code. Each is under its method's name: the screened hybrid HSE06; DD-r²SCAN, which is r²SCAN with a share of 1/ε∞ = 0.151 of unscreened exact exchange; the middle-range hybrid HISS; or plain r²SCAN, whose gap is too narrow. The cell has 160 sites, on r²SCAN's lattice, with a shifted 2×2×2 k-mesh and smooth cutoffs centred on 390 eV (HSE06 and HISS) and 510 eV (DD-r²SCAN and r²SCAN). Each charge's start came from a search of many sites, shapes and spins in r²SCAN and HSE06. HSE06 relaxed those starts. To find two states that a downhill path joins, one charge's structure is then given the other charge and relaxed. Each method relaxed both states at those spins, and followed each along the line through the minima, with closed shells kept unpolarised. Lower electronic states were searched for at both minima's structures, and not at the other points. The points take a looser SCF tolerance than the default, which moved a test's energy by under 0.2 meV. Where the carrier leaves its orbital on the defect, the difference of the two curves is extended as a straight line. Levels have Kumagai and Oba's correction (Phys. Rev. B 89, 195205), and count from that method's own band edges. The ions beyond the cell are added, as a second vibration that a point charge displaces, to the relaxation energies, Huang–Rhys factors, light, barriers and cross-sections. Cross-sections follow Alkauskas, Yan and Van de Walle (Phys. Rev. B 90, 075202), on each method's anharmonic curves. All take HSE06's electron–phonon coupling with the bands within 26 meV of the edge, uncorrected for the cell's charge, and a point charge's Sommerfeld factor at HSE06's harmonic mean mass. That analysis is by our own code. There is no spin–orbit coupling, dispersion term, vibrational entropy or narrowing of the gap by vibrations.", "lab_check": {"result": "This kind missed most of the marks that were set before it was compared with measurements. Only its levels passed. The figures are HSE06's, mostly for Si, Ge and GaN, and no gate oxide or silicon nitride was checked.", "levels": "Passed in HSE06 and DD-r²SCAN, and missed in the other two. 55 of 57 were found, and missed by 0.13 eV on average (10% of the gap), and by up to 0.67. DD-r²SCAN's missed by 0.13, HISS's by 0.18 and r²SCAN's by 0.28. Differences within a host missed by 0.14 eV, which is 90% of their mean size, though those over 0.2 eV had the right sign in 93% of pairs. The only three in oxides (Ga₂O₃ and ZnO) were all about 0.4 eV too shallow (34 to 71% of their depth). HSE06's gaps of GaN and AlN are 8% too narrow, and the other hybrids' 5 to 16% too wide. Oxides' gaps may be further off.", "relaxation_energies": "Missed. 20 were too large by 0.17 eV on average (53% of the measured mean), as an offset and not a factor, and the other hybrids' were larger still. In GaN about 0.07 eV of that comes from how the measured ones are defined. Changes within a host were good to 28%, and those over 0.1 eV had the right sign in 96% of pairs. Ten phonon energies were 37% too low, largely as they leave out the ions beyond the cell.", "light": "Missed. All 16 energies were too low, by 0.45 eV on average (17%; DD-r²SCAN's missed by 12% and HISS's by 11%) and by up to 1.3 in ZnO, though changes over 0.2 eV within a host all had the right sign. Ten widths in GaN were within 11% on average, but their order was unreliable.", "cross_sections": "Missed badly. 30 of 44 got a value. The 16 that release under three times their relaxation energy were off by a median factor of 10, and by up to 10⁵. The other 14 were off by a median factor of about 6,000, and by up to 10¹⁰ or more, nearly all too low, as were all 7 at attractive centres.", "barriers": "Missed. The cross-sections' own had a value for only 11, which missed by 0.02 eV on average, or as much as their size. Of the 16 classical barriers on the curves, 8 were under 0.1 eV, and the rest were 0.12 to 2.3 eV. So a high barrier or a small cross-section here doesn't show that the real capture is slow."}, "known_error": "A random sample, of 69 levels of 25 defects, was repeated in HSE06 in a cell about twice as large, at one k-point. In gaps over 2 eV the levels moved by 0.3% of the gap on average, the relaxation energies by 1.5% of their mean and the barriers by 5% of theirs. In narrower gaps those were 1.3%, 7% and 27%, the last mostly in a few cases. Cross-sections typically moved under twofold, but at worst by over 10⁵ (in Ge). By the later, fuller set of those repeats, about one in nine distances between the minima, and one in seven Huang–Rhys factors, moved by 10% or more. Searching 26 crossings in all coordinates changed their barriers by about 20% of their mean, and lowered 5 by over 0.1 eV. In a small cell, VASP's HSE06 repeated 172 sums of the two relaxation energies to 0.3% of their mean in the wider gaps, and to 0.5% in the narrower. In one more it ended in another electronic state, and was 55% higher. A barrier that rests on an extended curve is rough. Searching 47 defects again, with three times the random moves, found a state that was over 0.1 eV lower at 5 of their 154 stable charges (3%), all in oxides.", "definitions": "Q is the mass-weighted distance along the straight line from the higher charge's minimum (x = 0) to the lower's (x = 1). A charge's relaxation energy is its energy at the other's structure above its own minimum. Its phonon energy is from the cell's curvature along Q about that minimum, and its Huang–Rhys factor counts the phonons in its relaxation. A barrier on the curves is the least classical energy at which the two states meet, with the carrier at its band's edge. Tunnelling or a crossing off the line can make a real activation energy far lower, and a repulsive centre's field adds to it. Marcus's is (released − λ)²/4λ, for the mean relaxation energy λ, where the two are within twofold. A capture is inverted if it releases more than the final charge's relaxation energy. Light's energies are vertical ones, between the level and that band's edge. They're given where they lie in the gap and both charges keep the carrier on the defect, and don't show that it glows. A width is at half height, for a Gaussian. It takes one vibration along the line for all those in the cell, and so is narrower than they would give wherever soft and stiff ones both take part. A cross-section is for direct capture by many phonons alone, into one final structure, and is the coefficient over √(3kT/m), with the density-of-states mass. It leaves out capture through excited or hydrogen-like states, other vibrations, Auger capture and light, so a real one can be far larger. The carrier is taken to be in its band, though many oxides trap holes by themselves. A host's atom between the sites, with an empty site beside it, has sometimes just swung aside by about 1 Å, with its bonds whole. A small v is a vacancy.", "notes_with_values_in_HSE06_unless_they_name_another_method": ["Some of these results are doubtful; see the notes after them."], "band_gap_eV": {"HSE06": 3.14, "DD-r²SCAN": 3.5, "HISS": 3.68, "r²SCAN": 2.61}, "level_above_valence_band_eV": {"HSE06": 1.28, "DD-r²SCAN": 1.42, "HISS": 1.37, "r²SCAN": 1.26}, "distance_between_the_minima_u½Å": {"HSE06": 0.78, "DD-r²SCAN": 0.77, "HISS": 0.8, "r²SCAN": 0.85}, "longest_move_of_an_atom_Å": {"HSE06": 0.08, "DD-r²SCAN": 0.08, "HISS": 0.06, "r²SCAN": 0.09}, "part_of_each_relaxation_energy_from_ions_beyond_the_cell_eV": 0.09, "states": [{"charge": 0, "net_spin_μB": 1, "structure_in_HSE06": "One Co lies on a 4-fold site of Si, with 4 C at 1.93 to 1.95 Å.", "relaxation_energy_eV": {"HSE06": 0.32, "DD-r²SCAN": 0.32, "HISS": 0.33, "r²SCAN": 0.32}, "phonon_energy_meV": {"HSE06": 56, "DD-r²SCAN": 57, "HISS": 56, "r²SCAN": 52}, "Huang_Rhys_factor": {"HSE06": 4.8, "DD-r²SCAN": 4.8, "HISS": 5.1, "r²SCAN": 5.2}}, {"charge": -1, "net_spin_μB": 2, "structure_in_HSE06": "One Co lies on a 4-fold site of Si, with 4 C at 1.97 to 2.00 Å.", "relaxation_energy_eV": {"HSE06": 0.36, "DD-r²SCAN": 0.36, "HISS": 0.35, "r²SCAN": 0.34}, "phonon_energy_meV": {"HSE06": 61, "DD-r²SCAN": 62, "HISS": 60, "r²SCAN": 56}, "Huang_Rhys_factor": {"HSE06": 5.1, "DD-r²SCAN": 5.1, "HISS": 5.2, "r²SCAN": 5.3}}], "electron_capture": {"reaction": "Co_Si(0) + e⁻ → Co_Si(-1)", "centre": "neutral", "energy_released_eV": {"HSE06": 1.86, "DD-r²SCAN": 2.08, "HISS": 2.31, "r²SCAN": 1.35}, "barrier_rests_on_an_extended_curve_in": "HSE06, DD-r²SCAN, HISS and r²SCAN", "barrier_on_the_curves_eV": {"HISS": "over 2.5"}, "Marcus's_barrier_eV": {"HSE06": 1.71, "DD-r²SCAN": 2.24, "HISS": "over 2.5", "r²SCAN": 0.78}, "emitted_light_eV": {"HSE06": 1.5, "DD-r²SCAN": 1.73, "HISS": 1.95, "r²SCAN": 1.01}, "its_width_at_0_K_eV": {"HSE06": 0.39, "DD-r²SCAN": 0.39, "HISS": 0.38, "r²SCAN": 0.37}, "absorbed_light_that_frees_the_carrier_eV": {"HSE06": 2.18, "DD-r²SCAN": 2.41, "HISS": 2.64, "r²SCAN": 1.67}, "doubts_on_the_cross_section": "In HSE06 the capture releases over three times its relaxation energy, where one vibration gives far too little, and other routes usually take over.", "direct_multiphonon_cross_section_at_300_K_cm²": {"HSE06": 6.7e-24, "DD-r²SCAN": "under 1e-24", "HISS": "under 1e-24", "r²SCAN": 1.8e-20}, "in_HSE06": {"coupling_eV_per_u½Å": 0.014, "coupling_taken_at": "Co_Si(-1)", "Sommerfeld_factor_at_300_K": 1.0, "coefficient_at_300_K_cm³_per_s": 1.3e-16, "cross_section_cm²": {"150 K": 3.6e-24, "450 K": 2.3e-23}, "its_activation_energy_near_300_K_eV": 0.06}}, "hole_capture": {"reaction": "Co_Si(-1) + h⁺ → Co_Si(0)", "centre": "attractive", "energy_released_eV": {"HSE06": 1.28, "DD-r²SCAN": 1.42, "HISS": 1.37, "r²SCAN": 1.26}, "barrier_rests_on_an_extended_curve_in": "HSE06, DD-r²SCAN, HISS and r²SCAN", "Marcus's_barrier_eV": {"HSE06": 0.65, "DD-r²SCAN": 0.85, "HISS": 0.77, "r²SCAN": 0.65}, "emitted_light_eV": {"HSE06": 0.96, "DD-r²SCAN": 1.09, "HISS": 1.04, "r²SCAN": 0.94}, "its_width_at_0_K_eV": {"HSE06": 0.36, "DD-r²SCAN": 0.36, "HISS": 0.37, "r²SCAN": 0.35}, "absorbed_light_that_frees_the_carrier_eV": {"HSE06": 1.64, "DD-r²SCAN": 1.77, "HISS": 1.73, "r²SCAN": 1.6}, "doubts_on_the_cross_section": "In HSE06 the capture releases over three times its relaxation energy, where one vibration gives far too little, and other routes usually take over. An attractive centre often captures much faster through its hydrogen-like states.", "direct_multiphonon_cross_section_at_300_K_cm²": {"HSE06": 6.1e-18, "DD-r²SCAN": 7.4e-19, "HISS": 2.2e-18, "r²SCAN": 7e-18}, "its_range_among_the_hybrids_in_decades": 0.9, "in_HSE06": {"coupling_eV_per_u½Å": 0.084, "coupling_taken_at": "Co_Si(-1)", "Sommerfeld_factor_at_300_K": 13.0, "coefficient_at_300_K_cm³_per_s": 5.6e-11, "cross_section_cm²": {"150 K": 7.3e-18, "450 K": 9.3e-18}, "its_activation_energy_near_300_K_eV": 0.01}}, "agreement_between_methods": {"the_level_lies": {"in the gap's lower half": "HSE06, DD-r²SCAN, HISS and r²SCAN"}, "the_lower_barrier_on_the_curves_is": {"the hole's": "HSE06, DD-r²SCAN and HISS", "neither, within 0.05 eV or both too high": "r²SCAN"}, "the_electron's_capture_is": {"inverted": "HSE06, DD-r²SCAN, HISS and r²SCAN"}, "the_hole's_capture_is": {"inverted": "HSE06, DD-r²SCAN, HISS and r²SCAN"}, "range_of_λ_among_the_hybrids_as_percent_of_its_mean": 1}, "atoms_in_HSE06": {"orbital_that_takes_the_carrier": "By Löwdin's projections at x = 0.5 and one k-point, which can make like atoms differ, it has 25% on C1 (mostly p), 24% on C2 (mostly p) and 22% on Co1 (mostly d), and 5% on the half of the atoms that is furthest from the defect.", "columns": "atom | place at x = 0, in Å from the defect's middle | move to x = 1, in Å | moments at x = 0 and 1, in μB | Bader charges likewise", "nearest_atoms": ["C1 | -1.55 -0.90 -0.70 | -0.08 0.00 0.00 | -0.12 0.01 | -2.32 -2.59", "C2 | 1.55 -0.90 -0.70 | 0.08 0.00 0.00 | -0.12 0.01 | -2.32 -2.58", "C3 | 0.00 1.79 -0.70 | 0.00 0.03 0.00 | -0.12 -0.17 | -2.32 -2.38", "C4 | 0.00 0.00 1.95 | 0.00 0.00 0.02 | 0.06 0.05 | -2.57 -2.65", "Si1 | 3.07 0.01 -0.02 | 0.02 -0.02 -0.01 | -0.01 0.02 | 2.84 2.86", "Si2 | -3.07 0.01 -0.02 | -0.02 -0.02 -0.01 | -0.01 0.02 | 2.84 2.86", "Si3 | -1.53 -0.89 -2.58 | -0.02 0.00 0.03 | 0.01 0.02 | 2.87 2.87"]}, "curves_in_HSE06": {"columns": "x | Q in u½Å | the cell's energy in eV above its own minimum, of Co_Si(0) | of Co_Si(-1). Brackets mark a point that the curve leaves out, as one charge's electrons are changing their state there or before it, and a dash one that wasn't obtained.", "points": ["-3.28 | -2.57 | 2.598 | –", "-2.42 | -1.89 | 1.402 | –", "-1.60 | -1.25 | 0.604 | –", "-0.78 | -0.61 | 0.141 | (0.686)", "0.00 | 0.00 | 0.000 | 0.270", "0.25 | 0.20 | 0.015 | 0.153", "0.50 | 0.39 | 0.058 | 0.068", "0.75 | 0.59 | 0.131 | 0.017", "1.00 | 0.78 | 0.232 | 0.000", "1.72 | 1.34 | (0.582) | 0.143", "2.47 | 1.93 | – | 0.606", "3.21 | 2.51 | – | 1.408", "3.98 | 3.11 | – | 2.611"]}, "host_crystal": {"primitive_cell_Å": ["3.0779 0.0000 0.0000", "-1.5390 2.6655 0.0000", "0.0000 0.0000 10.0772"], "supercell_matrix": [[0, 4, 0], [2, -1, -1], [-5, -2, 0]], "nearest_image_Å": 12.3, "means_over_directions_in_r²SCAN": {"optical_permittivity": 6.64, "static_permittivity": 10.0, "mean_longitudinal_optical_phonon_meV": 121}, "masses_of_one_band_and_valley_in_HSE06": {"electron": {"density_of_states": 0.35, "harmonic_mean": 0.34}, "hole": {"density_of_states": 1.6, "harmonic_mean": 0.68}}}, "notes_on_the_results": {"notes_with_values_in_HSE06_unless_they_name_another_method": ["This Co_Si(-1) lies 0.10 eV above the lowest that was found at that charge, which has a net spin of 4 μB against this one's 2. The level between the two charges' lowest states is at 1.17 eV from the valence band's edge.", "One carrier changes the net spin by only 1 μB, so no single capture joins the two charges' lowest states."]}, "run_times": ["HSE06 relaxation and search for lower electronic states in our DFT code, 4 runs (160 atoms): 55 to 89 s each on one H100.", "HSE06 in our DFT code: both charges' relaxations, the points of both curves, and the searches for lower electronic states (160 atoms): 415 s on one H100.", "HSE06 relaxation of the perfect supercell, and band edges in the primitive cell, in our DFT code (160 atoms): 12 s on one H200.", "HSE06 electron–phonon couplings with the band edges in our DFT code (160 atoms): 91 s on one H100.", "DD-r²SCAN in our DFT code: both charges' relaxations, the points of both curves, and the searches for lower electronic states (160 atoms): 557 s on one H100.", "DD-r²SCAN relaxation of the perfect supercell, and band edges in the primitive cell, in our DFT code (160 atoms): 15 s on one H200.", "HISS in our DFT code: both charges' relaxations, the points of both curves, and the searches for lower electronic states (160 atoms): 487 s on one H100.", "HISS relaxation of the perfect supercell, and band edges in the primitive cell, in our DFT code (160 atoms): 33 s on one H200.", "r²SCAN in our DFT code: both charges' relaxations, the points of both curves, and the searches for lower electronic states (160 atoms): 1,366 s on 32 vCPUs (AMD EPYC).", "r²SCAN relaxation of the perfect supercell, and band edges in the primitive cell, in our DFT code (160 atoms): 17 s on 32 vCPUs (AMD EPYC)."]}